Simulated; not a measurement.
{"material": "amorphous SiO₂/largely crystalline HfO₂ with an oxide layer of 75% Ti and 25% Ta", "family": "dipole layers between amorphous silica and largely crystalline hafnia", "design": {"dopant": "Ti", "codopant": "Ta", "share": 25}, "added_cations_1e14_per_cm2": {"Ta": 1.81, "Ti": 5.44}, "method": "Learned potentials made this structure. NEP89 quenched the two films, and PET-MAD relaxed them, and then, with every mass set to 25 u, melted the middle of the stack at 5000 K, held it at 3200 K for 4.5 ps, cooled it to 1400 K in 9 ps and then to 100 K, and relaxed it. r²SCAN at 500 eV (PAW, Γ point, dipole correction) then relaxed it for up to 12 steps, towards 0.12 eV/Å. Atoms tagged 0 stayed where the potentials put them, and those tagged 2 moved as one body. The undoped stacks' and crystalline oxides' values were calculated beforehand in the DFT code, with the same PAW files. A threshold shift is the vacuum step of a blank, which is the same stack with a layer of HfO₂, less this stack's.", "check_against_measurements": "This method missed its check: for six elements, differences between mean shifts were 0.32 V off, where 0.25 was allowed and predicting no change gives 0.44. That supports a large change's direction, and not its size. The other quantities are unchecked. Measured with Ti alone, in other stacks: about +0.25 V for 1 nm of its oxide (Maeng et al., Applied Physics Letters 96, 082905, 2010).", "limits": "There is no silicon channel, gate metal or fixed charge, and the layer was put at the interface by hand. The potentials have no explicit long-range electrostatics. PET-MAD's energies favour large dipoles more than r²SCAN's do, so it probably exaggerates differences between layers. The slab's free faces can set its gap. The melt's height is fixed by an assumed volume for each oxide, which the added thickness mostly repeats.", "note": "This is one small glass. Its step scatters from glass to glass by 0.6 to 1.2 V, depending on the layer, so only the mean of many is a prediction. A state's shares are as the DFT code divides it among the atoms, and another division would give other shares.", "zero_of_the_shifts": "The blank only adds HfO₂ to HfO₂, which should shift nothing, yet its vacuum step lies 0.26 ± 0.05 V from that of the stack with no layer, for an unknown cause. So the zero of these shifts is unsure by about that much, and those from the blank were mostly more negative than the measured ones.", "threshold_shift_of_all_cells_V": {"mean": -0.002, "standard_error": 0.066, "cells": 128, "mean_from_the_stack_with_no_layer": 0.263}, "r2SCAN": {"vacuum_step_hafnia_less_silica_eV": -0.71, "slab_gap_eV": 2.661, "highest_filled_state_shares": {"O": 0.96, "Si": 0.0, "Hf": 0.04, "Ti": 0.0, "Ta": 0.0}, "lowest_empty_state_shares": {"O": 0.22, "Si": 0.01, "Hf": 0.02, "Ti": 0.71, "Ta": 0.03}, "threshold_shift_V": -0.907, "largest_force_left_eV_per_angstrom": 0.107, "dopants": {"Ta": {"effective_coordination_number": 4.34, "oxygen_bond_angstrom": 1.887, "share_of_its_oxygens_on_Si": 0.0, "share_of_its_oxygens_on_Hf": 0.78}, "Ti": {"effective_coordination_number": 4.22, "oxygen_bond_angstrom": 1.854, "share_of_its_oxygens_on_Si": 0.35, "share_of_its_oxygens_on_Hf": 0.52}}, "Si_O_Si_bridges": 44, "oxygens_on_one_Si": 8, "O_O_bonds": 0}, "structure_from_the_learned_potentials": {"cell_angstrom": [10.5, 10.5, 29.0], "elements": "O O O O Si O Si O O O O O Si O O Si Si Si O Si Si O O O Si O Si O O Si O O O Si O O O O O Si Si O O Si O O O O O Si Si O O O O O O Si Si O Si O O O Si Si O O Si O O Si O O Hf Hf O O O O O O O O O Hf Hf O Hf O Hf Hf Hf Hf O O Hf O Hf O O O O O O O O Hf Hf O Hf Hf Hf O O O Hf O O O O O O Hf O Hf O O O O O O Hf Hf O O O Hf O O O O Hf Hf O O Ti O O Ti O Ti O Ti O O O O O O Ti O O O O Ta O Ti Ta", "tags": "1011000011011110101110010000111011011111000100010111010000001110010100101121121211222112121112222122121112122222112222212112111112122121111222121111111111111111111111111", "positions_angstrom": [[3.442, 8.163, 10.372], [8.443, 6.073, 7.718], [6.086, 5.264, 12.417], [4.76, 10.238, 11.443], [9.724, 2.888, 8.199], [2.887, 0.908, 7.904], [4.263, 3.494, 6.871], [10.034, 6.24, 5.708], [9.9, 0.389, 11.354], [2.271, 8.92, 19.411], [4.219, 4.968, 6.204], [9.703, 6.624, 10.093], [3.665, 1.758, 9.086], [5.301, 6.368, 10.147], [2.468, 6.31, 12.65], [7.697, 0.242, 5.729], [10.456, 3.407, 12.589], [8.454, 5.959, 6.084], [7.244, 1.114, 11.141], [2.29, 5.04, 11.671], [3.106, 7.251, 13.79], [3.634, 6.554, 8.066], [2.22, 6.694, 5.902], [9.159, 2.824, 11.815], [1.938, 1.7, 6.817], [7.77, 4.581, 5.494], [6.352, 8.117, 5.988], [4.83, 7.526, 5.844], [7.506, 7.322, 11.39], [5.954, 0.337, 10.47], [7.606, 5.093, 10.058], [3.028, 2.708, 6.115], [8.919, 8.895, 8.944], [8.927, 5.529, 9.166], [8.655, 2.882, 7.012], [9.132, 1.896, 9.356], [3.767, 8.583, 13.074], [1.934, 7.529, 14.834], [2.828, 1.709, 10.467], [8.826, 1.536, 10.901], [7.491, 9.409, 8.372], [9.236, 10.458, 5.285], [0.541, 7.594, 7.803], [0.428, 9.651, 11.396], [6.641, 9.567, 5.256], [3.904, 3.24, 8.464], [10.012, 4.357, 8.834], [6.599, 9.616, 9.682], [6.643, 8.289, 7.571], [3.787, 6.694, 9.674], [6.598, 5.98, 11.032], [1.977, 9.941, 11.935], [7.672, 0.173, 7.363], [0.883, 9.169, 9.93], [0.144, 10.117, 7.57], [0.609, 8.67, 5.401], [5.844, 3.1, 6.7], [0.024, 8.908, 8.651], [0.727, 7.261, 6.202], [7.322, 1.73, 5.177], [9.136, 7.147, 11.53], [0.761, 4.508, 11.694], [2.733, 5.589, 10.224], [1.306, 0.767, 5.645], [0.179, 10.134, 5.94], [3.471, 9.22, 11.602], [0.671, 2.4, 7.618], [10.026, 8.432, 12.022], [3.73, 6.478, 6.469], [7.495, 7.1, 5.442], [5.178, 1.264, 9.41], [7.357, 3.101, 6.083], [6.318, 1.228, 15.734], [2.415, 7.102, 17.524], [7.531, 7.147, 23.395], [0.949, 3.684, 19.764], [1.537, 2.232, 15.684], [8.679, 1.897, 23.823], [6.842, 9.804, 13.903], [9.005, 3.648, 22.01], [10.416, 1.899, 20.216], [1.862, 4.841, 15.789], [3.428, 5.393, 23.821], [1.031, 3.644, 21.817], [0.992, 8.896, 23.776], [1.141, 0.263, 19.684], [10.415, 3.677, 16.087], [8.68, 8.895, 23.823], [0.552, 0.452, 16.254], [6.279, 3.649, 21.811], [3.551, 9.063, 17.752], [5.102, 0.051, 14.599], [3.891, 5.668, 18.209], [7.531, 3.647, 23.397], [3.434, 8.9, 23.82], [6.238, 8.898, 23.764], [4.87, 8.899, 22.29], [2.37, 0.43, 17.697], [10.122, 8.897, 22.301], [3.433, 1.897, 23.819], [2.294, 5.337, 19.446], [3.75, 3.647, 22.002], [7.302, 6.096, 18.294], [4.43, 6.572, 14.401], [4.841, 7.528, 18.146], [3.755, 7.148, 22.01], [7.674, 0.959, 18.514], [4.87, 1.899, 22.29], [7.534, 0.146, 23.396], [0.989, 1.898, 23.778], [10.122, 1.898, 22.302], [2.284, 3.646, 23.4], [6.306, 0.026, 19.726], [4.933, 0.036, 18.187], [9.003, 7.15, 22.005], [6.234, 5.398, 23.767], [2.284, 7.147, 23.401], [6.281, 7.146, 21.809], [1.033, 7.15, 21.816], [10.051, 5.83, 15.811], [3.754, 0.15, 22.003], [4.974, 5.599, 19.91], [10.314, 8.929, 20.123], [2.288, 0.146, 23.402], [4.035, 9.503, 15.819], [6.22, 7.216, 19.646], [5.14, 1.714, 20.107], [10.327, 7.15, 18.139], [7.575, 8.808, 19.314], [0.986, 5.401, 23.768], [10.044, 10.373, 14.485], [8.676, 5.4, 23.82], [4.867, 5.396, 22.292], [3.902, 1.794, 18.559], [6.238, 1.9, 23.764], [5.162, 8.912, 20.242], [10.404, 5.409, 20.233], [1.126, 7.057, 19.672], [10.329, 0.125, 18.142], [9.006, 0.147, 22.011], [1.032, 0.146, 21.821], [6.281, 0.146, 21.81], [9.305, 8.878, 18.278], [10.118, 5.4, 22.296], [9.272, 5.956, 12.609], [4.399, 3.728, 14.612], [5.455, 5.14, 14.192], [2.39, 1.999, 19.774], [0.426, 8.86, 16.435], [2.782, 2.024, 12.284], [8.208, 9.473, 16.565], [6.858, 4.898, 17.06], [9.455, 1.704, 16.25], [0.947, 7.127, 16.331], [7.173, 5.323, 14.993], [9.897, 3.957, 14.021], [8.369, 3.778, 16.582], [3.845, 1.191, 13.548], [5.149, 5.311, 16.618], [6.295, 3.172, 17.719], [8.893, 5.755, 14.368], [8.7, 7.602, 14.453], [0.371, 3.61, 17.927], [3.509, 3.506, 17.555], [1.068, 2.228, 12.842], [8.478, 9.392, 14.753], [3.212, 3.792, 12.17], [2.951, 3.507, 15.769], [7.561, 1.959, 16.966]]}, "structure_after_r2SCAN": {"cell_angstrom": [10.5, 10.5, 29.0], "elements": "O O O O Si O Si O O O O O Si O O Si Si Si O Si Si O O O Si O Si O O Si O O O Si O O O O O Si Si O O Si O O O O O Si Si O O O O O O Si Si O Si O O O Si Si O O Si O O Si O O Hf Hf O O O O O O O O O Hf Hf O Hf O Hf Hf Hf Hf O O Hf O Hf O O O O O O O O Hf Hf O Hf Hf Hf O O O Hf O O O O O O Hf O Hf O O O O O O Hf Hf O O O Hf O O O O Hf Hf O O Ti O O Ti O Ti O Ti O O O O O O Ti O O O O Ta O Ti Ta", "tags": "1011000011011110101110010000111011011111000100010111010000001110010100101121121211222112121112222122121112122222112222212112111112122121111222121111111111111111111111111", "positions_angstrom": [[3.499, 8.205, 10.275], [8.443, 6.073, 7.718], [6.236, 5.32, 12.454], [4.807, 10.284, 11.419], [9.724, 2.888, 8.199], [2.887, 0.908, 7.904], [4.263, 3.494, 6.871], [10.034, 6.24, 5.708], [9.962, 0.384, 11.36], [2.717, 9.008, 19.458], [4.219, 4.968, 6.204], [9.771, 6.644, 10.071], [3.696, 1.748, 9.078], [5.397, 6.437, 10.162], [2.589, 6.159, 12.779], [7.697, 0.242, 5.729], [10.646, 3.35, 12.622], [8.454, 5.959, 6.084], [7.3, 1.155, 11.143], [2.455, 4.964, 11.708], [3.314, 7.2, 13.77], [3.634, 6.554, 8.066], [2.22, 6.694, 5.902], [9.295, 2.795, 11.903], [1.938, 1.7, 6.817], [7.77, 4.581, 5.494], [6.352, 8.117, 5.988], [4.83, 7.526, 5.844], [7.629, 7.353, 11.419], [6.007, 0.381, 10.459], [7.664, 5.123, 10.079], [3.028, 2.708, 6.115], [8.92, 8.886, 8.935], [8.963, 5.551, 9.165], [8.655, 2.882, 7.012], [9.166, 1.92, 9.388], [3.907, 8.454, 12.924], [2.212, 7.624, 14.838], [2.906, 1.686, 10.476], [8.899, 1.553, 10.939], [7.491, 9.409, 8.372], [9.236, 10.458, 5.285], [0.541, 7.594, 7.803], [0.525, 9.672, 11.386], [6.641, 9.567, 5.256], [3.904, 3.24, 8.464], [10.012, 4.357, 8.834], [6.634, 9.637, 9.696], [6.643, 8.289, 7.571], [3.873, 6.712, 9.668], [6.69, 6.034, 11.059], [2.08, 9.934, 11.916], [7.672, 0.173, 7.363], [0.918, 9.208, 9.9], [0.144, 10.117, 7.57], [0.609, 8.67, 5.401], [5.844, 3.1, 6.7], [0.024, 8.908, 8.651], [0.727, 7.261, 6.202], [7.322, 1.73, 5.177], [9.254, 7.159, 11.531], [0.93, 4.415, 11.666], [2.891, 5.586, 10.292], [1.306, 0.767, 5.645], [0.179, 10.134, 5.94], [3.561, 9.21, 11.55], [0.671, 2.4, 7.618], [10.154, 8.438, 12.012], [3.73, 6.478, 6.469], [7.495, 7.1, 5.442], [5.229, 1.274, 9.367], [7.357, 3.101, 6.083], [6.683, 1.473, 15.868], [2.878, 7.195, 17.519], [8.013, 7.259, 23.458], [1.399, 3.791, 19.821], [1.951, 2.288, 15.727], [9.161, 2.009, 23.886], [7.16, 9.943, 14.039], [9.487, 3.76, 22.073], [10.868, 2.008, 20.264], [2.301, 4.885, 15.806], [3.91, 5.505, 23.884], [1.513, 3.756, 21.88], [1.474, 9.008, 23.839], [1.567, 0.377, 19.733], [10.862, 3.791, 16.129], [9.162, 9.007, 23.886], [0.92, 0.55, 16.321], [6.761, 3.761, 21.873], [3.959, 9.169, 17.793], [5.488, 0.307, 14.717], [4.363, 5.781, 18.232], [8.013, 3.759, 23.46], [3.916, 9.012, 23.882], [6.72, 9.01, 23.827], [5.352, 9.011, 22.353], [2.771, 0.54, 17.792], [10.604, 9.01, 22.364], [3.915, 2.01, 23.882], [2.76, 5.434, 19.463], [4.232, 3.759, 22.065], [7.781, 6.352, 18.28], [4.65, 6.599, 14.437], [5.274, 7.658, 18.203], [4.237, 7.26, 22.073], [8.074, 1.124, 18.566], [5.352, 2.011, 22.352], [8.016, 0.258, 23.459], [1.471, 2.011, 23.841], [10.604, 2.01, 22.365], [2.766, 3.758, 23.463], [6.748, 0.153, 19.791], [5.338, 0.132, 18.276], [9.485, 7.262, 22.068], [6.716, 5.51, 23.83], [2.766, 7.259, 23.464], [6.763, 7.258, 21.871], [1.515, 7.262, 21.879], [10.498, 5.924, 15.812], [4.236, 0.262, 22.066], [5.454, 5.716, 19.921], [10.772, 9.02, 20.183], [2.77, 0.259, 23.464], [4.444, 9.69, 15.861], [6.661, 7.36, 19.702], [5.59, 1.838, 20.162], [10.793, 7.23, 18.204], [8.026, 8.956, 19.406], [1.468, 5.514, 23.831], [10.356, 10.447, 14.586], [9.158, 5.512, 23.882], [5.349, 5.509, 22.355], [4.33, 1.9, 18.638], [6.72, 2.012, 23.826], [5.619, 9.029, 20.307], [10.874, 5.517, 20.291], [1.588, 7.146, 19.739], [10.721, 0.22, 18.216], [9.488, 0.259, 22.073], [1.514, 0.258, 21.884], [6.763, 0.258, 21.873], [9.746, 8.948, 18.363], [10.6, 5.512, 22.358], [9.464, 5.976, 12.602], [4.83, 3.753, 14.654], [5.785, 5.235, 14.278], [2.836, 2.118, 19.852], [0.858, 8.972, 16.526], [2.968, 1.956, 12.318], [8.595, 9.478, 16.662], [7.338, 5.107, 17.098], [9.857, 1.841, 16.332], [1.347, 7.227, 16.402], [7.557, 5.433, 14.989], [10.215, 3.994, 14.059], [8.83, 3.973, 16.616], [4.109, 1.252, 13.598], [5.614, 5.464, 16.615], [6.803, 3.434, 17.855], [9.27, 5.823, 14.392], [9.08, 7.676, 14.494], [0.843, 3.718, 17.966], [3.992, 3.586, 17.566], [1.244, 2.157, 12.876], [8.81, 9.452, 14.847], [3.387, 3.716, 12.198], [3.374, 3.538, 15.799], [7.987, 2.173, 17.062]]}, "run_times": ["melt and quench of 2 cells with the learned potential PET-MAD, 64 runs (169 atoms): 2,321 to 8,262 s each on 4 vCPUs (AMD EPYC, Intel Xeon).", "r²SCAN relaxation, 128 runs (169 atoms): 108 to 1,834 s each on 16 vCPUs (AMD EPYC, Intel Xeon).", "HSE06 single point, 4 runs (169 atoms): 456 to 996 s each on 16 vCPUs (AMD EPYC, Intel Xeon)."]}